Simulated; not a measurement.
{"formula": "MgHf2Zr6", "space_group": "P-6m2", "property": "relaxed structure and formation energy", "method": {"name": "r²SCAN", "program": "dft", "known_error": "On alloys and other crystals with few anions or none in our tests, it missed measured formation enthalpies by 0.05 eV per atom and volumes by 1.5% on average. Its competing phases and elements may have used any of our builds. Put on one zero, their energies agreed within 0.13 meV per atom in nine of ten, but about one magnetic run in fifty ended in another state."}, "notes": ["A learned potential took the relaxation's first steps, and DFT finished it. No distortion of lower symmetry was looked for, except any that an order of spins or orbitals brings, so the crystal may be unstable against one.", "The values with spin–orbit coupling rest on a further run, with no atom moved. All the others leave it out.", "The hull is built from a list of measured and predicted phases of these elements, in the same method. Most of those were relaxed by a learned potential and then loosely by DFT, which in a few left the potential's cell as it was.", "In our tests the cohesive energies of 22 transition metals missed by 0.4 eV per atom on average, and a compound carries its elements' errors in proportion.", "The states at the Fermi level are averaged over about 0.1 eV.", "A label such as Zr1 counts that element's sites, in the structure's order.", "The formation energy is relative to hcp Mg, hcp Hf and ω-Zr (lower in r²SCAN than its usual form).", "Our list of phases has no other structure of this formula, so none was compared."], "structure": {"cell": {"a": 3.206, "c": 23.583}, "sites": [["Mg", "1a", 0, 0, 0], ["Hf", "2h", "1/3", "2/3", 0.3328], ["Zr", "2g", 0, 0, 0.2221], ["Zr", "2g", 0, 0, 0.4371], ["Zr", "2h", "1/3", "2/3", 0.1146]], "relaxed_in": "r²SCAN", "before_relaxation": {"source": "a calculated one from the Alexandria database", "space_group": "P-6m2", "cell": {"a": 3.195, "c": 23.66}, "sites": [["Mg", "1a", 0, 0, 0], ["Hf", "2h", "1/3", "2/3", 0.3319], ["Zr", "2g", 0, 0, 0.2231], ["Zr", "2g", 0, 0, 0.4375], ["Zr", "2h", "1/3", "2/3", 0.1138]]}}, "values": {"formation_energy_eV_per_atom": 0.074, "energy_above_hull_meV_per_atom": 99, "cohesive_energy_eV_per_atom": 5.32, "band_gap_eV": 0.0, "states_at_fermi_level_per_eV_per_atom": 0.98, "unenhanced_sommerfeld_coefficient_mJ_per_K2_per_mol_of_atoms": 2.31, "density_g_per_cm3": 7.34, "volume_Å3_per_atom": 23.33, "magnetic_order": "none", "formation_energy_with_spin_orbit_eV_per_atom": 0.072, "band_gap_with_spin_orbit_eV": 0.0, "states_at_fermi_level_with_spin_orbit_per_eV_per_atom": 0.97, "dimensions_of_bonding": 3, "is_polar": false, "nearest_neighbours_Å": {"Zr–Zr": 2.96, "Hf–Zr": 3.08, "Mg–Mg": 3.21}, "neighbours": {"Mg": "6 Mg at 3.21 Å and 6 Zr at 3.28 Å [anticuboctahedron]", "Hf": "6 Zr (3 at 3.08 and 3 at 3.20 Å) and 6 Hf at 3.21 Å [anticuboctahedron]", "Zr1": "9 Zr (3 at 3.14 and 6 at 3.21 Å) and 3 Hf at 3.20 Å [anticuboctahedron]", "Zr2": "7 Zr (1 at 2.96 and 6 at 3.21 Å) and 3 Hf at 3.08 Å", "Zr3": "9 Zr (3 at 3.14 and 6 at 3.21 Å) and 3 Mg at 3.28 Å [anticuboctahedron]"}, "lowest_mixture_of_other_formulas": [{"formula": "HfZr2", "space_group": "P6/mmm", "share_of_atoms": 0.667, "formation_energy_eV_per_atom": -0.03, "structure_is_from": "OQMD"}, {"formula": "MgZr", "space_group": "P4/nmm", "share_of_atoms": 0.222, "formation_energy_eV_per_atom": -0.023, "structure_is_from": "OQMD"}, {"formula": "Zr", "share_of_atoms": 0.111}], "energy_above_that_mixture_meV_per_atom": 99}, "notes_on_the_results": {"notes": ["No lower state came from starting with parallel or opposed spins."]}, "run_times": {"relaxation_and_ground_state": ["The learned potential PET-MAD, first guess at the structure, which DFT may not use (9 atoms): 11 s on 4 vCPUs (AMD EPYC).", "r²SCAN single point, 15 runs (9 atoms): from 23 s (242 k-points, light settings) to 73 s (242 k-points, spin-polarised, light settings) on 4 vCPUs (Intel Xeon), summing to 12 min.", "r²SCAN single point, 4 runs (18 atoms, spin-polarised, light settings): from 15 s (121 k-points) to 34 s (144 k-points) on 16 vCPUs (AMD EPYC), summing to 99 s.", "r²SCAN relaxation (9 atoms, 288 k-points, 5 steps): 9 s on 16 vCPUs (AMD EPYC).", "r²SCAN single point with band energies (9 atoms, 288 k-points, bands at 106 k-points): 11 s on 16 vCPUs (AMD EPYC).", "r²SCAN single point with density of states (9 atoms, 162 k-points, 1,296-point k-mesh for the density of states): 54 s on 4 vCPUs (Intel Xeon).", "r²SCAN+SOC single point with density of states (9 atoms, 162 k-points, 1,296-point k-mesh for the density of states): 21 s on 16 vCPUs (AMD EPYC).", "Together these used 89 vCPU-minutes."]}}